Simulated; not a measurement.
{"formula": "KGaO2", "space_group": "Pbca", "property": "refractive index and optical absorption", "method": {"name": "r²SCAN by independent particles, moved to HSE06's gap, without excitons, local fields, phonons or spin–orbit coupling", "program": "dft", "known_error": "In our tests on 54 crystals with direct gaps over 1.2 eV, it missed the refractive index measured below the gap by 3% on average, while Abbe numbers were about a quarter too high, and absorption near the edge was often only half the measured."}, "notes": ["The remaining notes are on the crystal's structure and ground state.", "The gap in r²SCAN is typically 20 to 30% too narrow, by our tests."], "caution": "The crystal's structure or ground state is in some doubt; see the notes after the results.", "structure": {"cell": {"a": 5.507, "b": 11.045, "c": 15.817}, "sites": [["K", "8c", 0.3016, 0.2341, 0.1834], ["K", "8c", 0.2571, 0.4831, 0.0613], ["Ga", "8c", 0.2848, 0.2368, 0.4355], ["Ga", "8c", 0.2631, 0.0088, 0.811], ["O", "8c", 0.0585, 0.0212, 0.2143], ["O", "8c", -0.0773, 0.8024, -0.0144], ["O", "8c", 0.1684, 0.6665, 0.8422], ["O", "8c", 0.1509, 0.092, 0.3992]], "relaxed_in": "r²SCAN", "starting_structure": "a calculated one from the Materials Project"}, "values": {"refractive_index_at_long_wavelengths": 1.68, "electronic_permittivity": 2.84, "refractive_index_at_589_nm": 1.71, "birefringence_at_long_wavelengths": 0.004, "birefringence_at_589_nm": 0.004, "abbe_number": 42, "onset_of_direct_absorption_at_1_per_μm_eV": 5.01, "onset_above_band_gap_eV": 0.03, "onset_of_direct_absorption_at_10_per_μm_eV": 5.52, "direct_absorption_at_589_nm_per_μm": 0, "efficiency_of_an_ideal_solar_cell_0.5_μm_thick_by_direct_absorption_percent": 0.0}, "ground_state": {"method": "r²SCAN", "program": "dft", "energy_above_hull_meV_per_atom": 0, "magnetic_order": "none"}, "notes_on_the_results": {"notes": ["Every transition is moved up by 1.06 eV, which makes the least direct gap 4.98 eV, as in HSE06. That is also its band gap.", "The transition across r²SCAN's least direct gap, at Γ, is allowed: its Kane energy 2|p|²/m is 3.57 eV, as a mean over polarisations (5.0 along a, 5.7 along b and 0.00 along c). That is summed over the 4 transitions within about 0.03 eV of the lowest. Another strong transition lies only 0.09 eV higher, and isn't counted.", "The polarisations' onsets lie close together: their spread, from where one reaches 1 per μm to where all do, is 0.08 eV.", "Up to 12 eV, the mean ε₂, smoothed by 0.1 eV, has peaks of 2.0 at 7.4 eV and 2.8 at 10.0 eV.", "The onsets share the error of HSE06's gap. In our tests on crystals other than halides to which it gave 4 to 6 eV, HSE06 missed 14 measured band gaps by 0.4 eV on average, nearly always too narrow, and 28 edges of absorption by as much, either way.", "The remaining notes are on the crystal's structure and ground state.", "The crystal's relaxation moved far from the starting structure."]}, "run_times": {"this_property": ["HSE06 single point with band energies (64 atoms, 6 k-points, bands at 7 k-points): 62 s on 32 vCPUs (Intel Xeon).", "r²SCAN single point with independent-particle optics (64 atoms, 16 k-points, 8-point k-mesh for the optics, 472 bands, k·p interpolation between the k-points): 1.8 min on 16 vCPUs (Intel Xeon).", "r²SCAN single point with independent-particle optics (64 atoms, 16 k-points, 1 k-point for the optics, 113 empty bands): 67 s on 16 vCPUs (Intel Xeon).", "Together these used 79 vCPU-minutes."]}}